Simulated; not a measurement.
{"material": "amorphous SiO₂/largely crystalline HfO₂ with an oxide layer of 50% Sn and 50% Zr", "family": "dipole layers between amorphous silica and largely crystalline hafnia", "design": {"dopant": "Zr", "codopant": "Sn", "share": 50}, "added_cations_1e14_per_cm2": {"Sn": 3.63, "Zr": 3.63}, "method": "Learned potentials made this structure. NEP89 quenched the two films, and PET-MAD relaxed them, and then, with every mass set to 25 u, melted the middle of the stack at 5000 K, held it at 3200 K for 4.5 ps, cooled it to 1400 K in 9 ps and then to 100 K, and relaxed it. r²SCAN at 500 eV (PAW, Γ point, dipole correction) then relaxed it for up to 12 steps, towards 0.12 eV/Å. Atoms tagged 0 stayed where the potentials put them, and those tagged 2 moved as one body. The undoped stacks' and crystalline oxides' values were calculated beforehand in the DFT code, with the same PAW files. A threshold shift is the vacuum step of a blank, which is the same stack with a layer of HfO₂, less this stack's.", "check_against_measurements": "This method missed its check: for six elements, differences between mean shifts were 0.32 V off, where 0.25 was allowed and predicting no change gives 0.44. That supports a large change's direction, and not its size. The other quantities are unchecked. No measured shift was compared for Sn. No measured shift was compared for Zr.", "limits": "There is no silicon channel, gate metal or fixed charge, and the layer was put at the interface by hand. The potentials have no explicit long-range electrostatics. PET-MAD's energies favour large dipoles more than r²SCAN's do, so it probably exaggerates differences between layers. The slab's free faces can set its gap. The melt's height is fixed by an assumed volume for each oxide, which the added thickness mostly repeats.", "note": "This is one small glass. Its step scatters from glass to glass by 0.6 to 1.2 V, depending on the layer, so only the mean of many is a prediction. A state's shares are as the DFT code divides it among the atoms, and another division would give other shares.", "zero_of_the_shifts": "The blank only adds HfO₂ to HfO₂, which should shift nothing, yet its vacuum step lies 0.26 ± 0.05 V from that of the stack with no layer, for an unknown cause. So the zero of these shifts is unsure by about that much, and those from the blank were mostly more negative than the measured ones. This layer's mean shift is negative from the blank and positive from the stack with no layer, so the calculation doesn't show which way it moves a threshold.", "threshold_shift_of_all_cells_V": {"mean": -0.092, "standard_error": 0.066, "cells": 121, "mean_from_the_stack_with_no_layer": 0.193}, "r2SCAN": {"vacuum_step_hafnia_less_silica_eV": -1.371, "slab_gap_eV": 3.788, "highest_filled_state_shares": {"O": 0.94, "Si": 0.01, "Hf": 0.03, "Zr": 0.02, "Sn": 0.0}, "lowest_empty_state_shares": {"O": 0.6, "Si": 0.03, "Hf": 0.04, "Zr": 0.03, "Sn": 0.3}, "threshold_shift_V": -0.458, "largest_force_left_eV_per_angstrom": 0.43, "dopants": {"Sn": {"effective_coordination_number": 4.58, "oxygen_bond_angstrom": 1.996, "share_of_its_oxygens_on_Si": 0.35, "share_of_its_oxygens_on_Hf": 0.41}, "Zr": {"effective_coordination_number": 5.46, "oxygen_bond_angstrom": 2.08, "share_of_its_oxygens_on_Si": 0.43, "share_of_its_oxygens_on_Hf": 0.48}}, "Si_O_Si_bridges": 42, "oxygens_on_one_Si": 13, "O_O_bonds": 0}, "structure_from_the_learned_potentials": {"cell_angstrom": [10.5, 10.5, 29.0], "elements": "O O Si O O Si O O O O Si Si O Si O O Si Si Si O Si O O O Si Si O O O O Si Si O O O O Si O O O O O Si O Si Si O Si O O O O Si O O O O O O O O Si O Si Si Si O O Si O O O O O Hf O O O O O O Hf Hf Hf Hf O Hf Hf O O O O O O O Hf O Hf O O O O O O Hf O Hf Hf O O Hf O Hf O O O O O Hf Hf Hf O O Hf O O O Hf O O O Hf Hf O O Hf O O O O Hf Hf O O O O O Zr O Zr O Zr O Zr O Sn Sn O O O Sn O O Sn O O O O", "tags": "100111001101111001110010100101000110100000010100001100010110011111110101211221212111122111112222212112211222112221221111111122221112212212112222111111111111111111111111", "positions_angstrom": [[2.844, 7.944, 10.326], [4.109, 6.675, 7.31], [1.584, 4.051, 7.833], [1.138, 0.768, 12.41], [9.46, 3.199, 12.185], [2.929, 8.102, 11.968], [2.352, 7.379, 5.557], [8.678, 5.124, 7.45], [5.425, 2.679, 9.114], [8.77, 3.444, 9.55], [1.629, 8.667, 6.277], [3.692, 8.31, 16.233], [2.692, 1.701, 15.483], [1.477, 8.346, 9.507], [6.611, 9.8, 12.072], [1.655, 8.47, 7.904], [7.398, 9.168, 8.366], [6.089, 1.764, 14.403], [7.902, 10.298, 11.243], [10.489, 1.241, 14.752], [3.836, 0.393, 6.135], [2.869, 3.189, 7.365], [4.101, 7.289, 15.082], [0.127, 3.354, 7.669], [4.226, 6.12, 13.973], [7.943, 5.652, 6.086], [7.91, 9.407, 5.266], [1.055, 9.818, 10.051], [6.96, 10.434, 7.446], [7.222, 0.639, 14.816], [5.672, 6.67, 7.73], [6.789, 10.482, 5.825], [5.194, 10.15, 5.585], [2.995, 2.053, 9.864], [5.138, 1.099, 13.227], [5.534, 3.272, 6.491], [0.302, 0.16, 11.181], [0.074, 8.82, 5.789], [6.182, 8.06, 8.426], [6.534, 6.389, 6.398], [7.602, 4.289, 5.214], [2.514, 9.981, 5.883], [3.943, 3.288, 6.136], [4.899, 0.453, 10.448], [9.007, 8.393, 5.992], [5.099, 10.455, 12.014], [3.984, 0.674, 7.74], [2.973, 6.073, 6.304], [8.116, 2.613, 7.117], [3.692, 1.853, 5.381], [7.804, 1.424, 11.124], [1.695, 4.284, 9.441], [9.042, 3.619, 7.965], [3.614, 4.779, 5.482], [7.008, 1.477, 5.181], [8.415, 5.034, 14.626], [8.846, 6.849, 5.439], [3.946, 9.347, 12.33], [2.078, 3.411, 11.936], [8.65, 8.45, 7.59], [5.913, 5.393, 8.698], [4.347, 1.423, 9.221], [6.619, 4.278, 10.994], [9.029, 2.445, 10.785], [2.715, 3.548, 10.467], [5.546, 4.197, 9.787], [8.533, 6.501, 12.083], [3.468, 6.732, 12.654], [7.038, 2.917, 5.951], [7.854, 9.618, 9.797], [1.665, 5.462, 7.055], [5.517, 2.468, 15.84], [0.426, 5.995, 23.813], [9.144, 6.056, 20.191], [2.63, 4.195, 19.54], [8.066, 7.736, 21.804], [5.346, 0.741, 21.999], [1.37, 8.354, 12.446], [8.111, 2.484, 23.758], [3.949, 9.347, 20.013], [0.421, 2.495, 23.818], [7.81, 0.756, 19.736], [2.582, 7.697, 19.609], [10.341, 6.225, 18.403], [5.346, 5.946, 18.167], [0.419, 9.498, 23.819], [6.818, 4.236, 23.386], [7.683, 7.725, 19.736], [9.143, 0.804, 18.161], [3.981, 4.093, 17.876], [6.624, 3.959, 18.043], [9.043, 7.826, 18.264], [8.066, 4.233, 21.8], [8.111, 9.481, 23.764], [5.346, 4.241, 21.996], [1.568, 7.746, 23.39], [0.096, 0.743, 22.002], [2.515, 0.768, 19.68], [2.816, 7.752, 21.803], [3.978, 2.597, 20.117], [4.826, 9.414, 16.462], [8.066, 0.732, 21.806], [5.346, 7.744, 21.998], [9.226, 2.472, 20.124], [2.774, 3.561, 16.028], [0.094, 7.745, 22.003], [4.23, 2.491, 22.285], [6.817, 7.736, 23.389], [2.268, 9.002, 15.883], [6.66, 2.469, 20.024], [1.566, 0.746, 23.393], [8.116, 5.98, 23.759], [9.482, 2.49, 22.287], [1.167, 0.754, 17.892], [5.67, 2.489, 23.813], [2.862, 9.497, 23.763], [3.921, 0.846, 18.272], [1.423, 5.835, 19.662], [7.882, 4.22, 19.723], [10.386, 9.486, 18.492], [10.396, 2.555, 18.396], [10.062, 9.778, 16.36], [9.223, 9.569, 20.164], [5.293, 2.41, 18.483], [2.817, 4.244, 21.8], [2.867, 5.996, 23.754], [2.864, 2.499, 23.762], [9.484, 5.99, 22.287], [6.72, 9.552, 19.979], [6.822, 3.157, 13.892], [3.936, 5.966, 19.965], [9.48, 9.492, 22.29], [6.815, 0.736, 23.39], [5.745, 5.808, 13.473], [5.673, 5.989, 23.81], [4.234, 5.992, 22.281], [1.09, 7.872, 18.265], [0.096, 4.24, 22.002], [3.668, 7.471, 17.736], [1.382, 2.5, 19.85], [1.571, 4.243, 23.388], [4.229, 9.493, 22.288], [5.668, 9.489, 23.816], [2.817, 0.75, 21.806], [6.67, 5.866, 19.755], [6.492, 0.782, 18.101], [0.195, 6.158, 16.471], [5.28, 9.64, 18.394], [4.078, 4.432, 10.456], [7.339, 4.992, 12.7], [6.058, 5.655, 16.352], [0.717, 2.602, 13.097], [1.437, 9.593, 19.909], [7.063, 4.021, 15.908], [9.412, 4.351, 18.362], [10.379, 7.113, 11.846], [1.392, 0.24, 15.851], [10.263, 1.479, 10.366], [8.712, 2.761, 16.478], [6.202, 7.778, 18.293], [10.349, 5.337, 14.816], [1.014, 3.712, 14.868], [1.49, 3.737, 17.657], [8.833, 0.854, 15.916], [3.57, 4.808, 14.697], [0.295, 7.292, 9.934], [9.42, 9.878, 11.768], [0.552, 5.716, 13.059]]}, "structure_after_r2SCAN": {"cell_angstrom": [10.5, 10.5, 29.0], "elements": "O O Si O O Si O O O O Si Si O Si O O Si Si Si O Si O O O Si Si O O O O Si Si O O O O Si O O O O O Si O Si Si O Si O O O O Si O O O O O O O O Si O Si Si Si O O Si O O O O O Hf O O O O O O Hf Hf Hf Hf O Hf Hf O O O O O O O Hf O Hf O O O O O O Hf O Hf Hf O O Hf O Hf O O O O O Hf Hf Hf O O Hf O O O Hf O O O Hf Hf O O Hf O O O O Hf Hf O O O O O Zr O Zr O Zr O Zr O Sn Sn O O O Sn O O Sn O O O O", "tags": "100111001101111001110010100101000110100000010100001100010110011111110101211221212111122111112222212112211222112221221111111122221112212212112222111111111111111111111111", "positions_angstrom": [[2.689, 8.211, 10.22], [4.109, 6.675, 7.31], [1.584, 4.051, 7.833], [1.218, 0.657, 12.82], [9.28, 3.571, 12.176], [2.718, 8.372, 11.83], [2.352, 7.379, 5.557], [8.678, 5.124, 7.45], [5.396, 2.674, 9.025], [8.874, 3.284, 9.532], [1.629, 8.667, 6.277], [3.505, 8.663, 15.741], [2.269, 2.042, 14.859], [1.309, 8.605, 9.45], [6.504, 9.864, 12.062], [1.655, 8.47, 7.904], [7.398, 9.168, 8.366], [5.801, 2.006, 14.164], [7.833, 10.304, 11.264], [10.068, 1.633, 14.454], [3.836, 0.393, 6.135], [2.869, 3.189, 7.365], [4.008, 7.553, 14.726], [0.127, 3.354, 7.669], [4.013, 6.357, 13.65], [7.943, 5.652, 6.086], [7.91, 9.407, 5.266], [0.895, 10.113, 9.987], [6.96, 10.434, 7.446], [6.914, 0.874, 14.557], [5.672, 6.67, 7.73], [6.789, 10.482, 5.825], [5.194, 10.15, 5.585], [3.002, 2.077, 9.878], [4.92, 1.306, 12.974], [5.534, 3.272, 6.491], [0.436, -0.014, 11.533], [0.074, 8.82, 5.789], [6.182, 8.06, 8.426], [6.534, 6.389, 6.398], [7.602, 4.289, 5.214], [2.514, 9.981, 5.883], [3.943, 3.288, 6.136], [4.908, 0.429, 10.325], [9.007, 8.393, 5.992], [5.004, 10.547, 11.915], [3.984, 0.674, 7.74], [2.973, 6.073, 6.304], [8.116, 2.613, 7.117], [3.692, 1.853, 5.381], [7.844, 1.416, 11.191], [1.705, 4.312, 9.426], [9.042, 3.619, 7.965], [3.614, 4.779, 5.482], [7.008, 1.477, 5.181], [8.146, 5.338, 14.315], [8.846, 6.849, 5.439], [3.81, 9.501, 12.261], [2.086, 3.503, 11.907], [8.65, 8.45, 7.59], [5.913, 5.393, 8.698], [4.321, 1.439, 9.174], [6.683, 4.161, 10.832], [8.997, 2.541, 10.948], [2.728, 3.587, 10.448], [5.537, 4.164, 9.71], [8.117, 6.825, 11.749], [3.062, 6.948, 12.464], [7.038, 2.917, 5.951], [7.852, 9.625, 9.813], [1.665, 5.462, 7.055], [5.183, 2.732, 15.563], [0.158, 6.307, 23.29], [8.892, 6.372, 19.678], [2.348, 4.49, 19.052], [7.798, 8.048, 21.281], [5.078, 1.053, 21.476], [1.121, 8.84, 12.152], [7.843, 2.796, 23.236], [3.685, 9.665, 19.518], [0.153, 2.807, 23.295], [7.531, 1.041, 19.236], [2.336, 8.018, 19.116], [10.119, 6.527, 17.911], [5.106, 6.265, 17.71], [0.151, 9.81, 23.296], [6.551, 4.548, 22.863], [7.46, 8.052, 19.214], [8.885, 1.018, 17.674], [3.698, 4.397, 17.402], [6.31, 4.304, 17.626], [8.824, 8.122, 17.744], [7.798, 4.545, 21.278], [7.843, 9.793, 23.242], [5.078, 4.553, 21.473], [1.3, 8.058, 22.867], [-0.172, 1.055, 21.479], [2.235, 1.098, 19.148], [2.548, 8.064, 21.28], [3.697, 2.891, 19.606], [4.606, 9.803, 15.933], [7.798, 1.044, 21.283], [5.078, 8.056, 21.475], [8.958, 2.778, 19.575], [2.515, 3.832, 15.618], [-0.174, 8.057, 21.48], [3.962, 2.803, 21.762], [6.549, 8.048, 22.866], [2.069, 9.262, 15.315], [6.4, 2.754, 19.521], [1.298, 1.058, 22.87], [7.848, 6.292, 23.236], [9.214, 2.802, 21.765], [0.907, 1.062, 17.294], [5.402, 2.801, 23.29], [2.594, 9.809, 23.241], [3.654, 1.146, 17.756], [1.179, 6.147, 19.187], [7.622, 4.534, 19.226], [10.164, 9.766, 17.963], [10.092, 2.874, 17.839], [9.816, 9.989, 15.821], [8.959, 9.848, 19.641], [5.027, 2.692, 17.989], [2.549, 4.556, 21.277], [2.599, 6.308, 23.231], [2.596, 2.811, 23.239], [9.216, 6.302, 21.764], [6.434, 9.848, 19.485], [6.543, 3.393, 13.657], [3.689, 6.296, 19.448], [9.212, 9.804, 21.768], [6.547, 1.048, 22.868], [5.462, 6.028, 13.004], [5.405, 6.301, 23.287], [3.966, 6.304, 21.759], [0.881, 8.167, 17.762], [-0.172, 4.552, 21.479], [3.474, 7.914, 17.284], [1.098, 2.798, 19.327], [1.303, 4.555, 22.865], [3.961, 9.805, 21.766], [5.401, 9.801, 23.294], [2.549, 1.062, 21.284], [6.425, 6.205, 19.272], [6.234, 1.062, 17.603], [-0.029, 6.524, 15.986], [5.012, 9.915, 17.896], [4.107, 4.441, 10.425], [7.144, 5.219, 12.428], [5.828, 5.95, 15.888], [0.64, 2.682, 12.947], [1.169, 9.925, 19.391], [6.83, 4.306, 15.58], [9.135, 4.692, 17.85], [9.889, 7.606, 11.608], [1.094, 0.442, 15.189], [10.349, 1.585, 11.118], [8.435, 3.012, 16.182], [6.007, 8.093, 17.751], [10.076, 5.617, 14.394], [0.78, 4.093, 14.472], [1.198, 4.083, 17.198], [8.53, 1.09, 15.602], [3.382, 5.06, 14.378], [0.068, 7.605, 9.797], [9.342, 9.752, 11.841], [0.282, 6.344, 12.763]]}, "run_times": ["melt and quench of 2 cells with the learned potential PET-MAD, 64 runs (168 atoms): 2,034 to 7,077 s each on 4 vCPUs (AMD EPYC, Intel Xeon).", "r²SCAN relaxation, 127 runs (168 atoms): 129 to 1,223 s each on 16 vCPUs (AMD EPYC, Intel Xeon).", "HSE06 single point, 4 runs (168 atoms): 592 to 696 s each on 16 vCPUs (AMD EPYC, Intel Xeon)."]}